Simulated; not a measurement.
{"formula": "Y2RhIrIn4", "space_group": "Amm2", "property": "Mössbauer parameters", "of": {"nucleus": "193Ir"}, "method": {"name": "r²SCAN", "program": "dft", "known_error": "These runs use's own PAW data, which differ from the ground state's."}, "notes": ["Spin–orbit coupling is left out, which can move the gradients at and beside Ir and In. In our tests it moved some heavy elements' by next to nothing, and Bi's in Bi₂Se₃ by over half."], "values": {"sites": {"Ir": {"isomer_shift_mm_per_s": 0.23, "quadrupole_splitting_mm_per_s": -1.44, "Vzz_1e21_V_per_m2": -8.95, "asymmetry": 0.5, "Vzz_axis": "along b"}}}, "structure": {"cell": {"a": 7.875, "b": 4.331, "c": 10.201}, "sites": [["Y", "2a", 0, 0, 0], ["Y", "2b", 0.5, 0, 0.1392], ["Rh", "2a", 0, 0, 0.2847], ["Ir", "2b", 0.5, 0, 0.8486], ["In", "4c", 0.198, 0, 0.7114], ["In", "4c", 0.2994, 0, 0.4241]], "relaxed_in": "r²SCAN", "starting_structure": "a calculated one from the Open Quantum Materials Database"}, "ground_state": {"method": "r²SCAN", "program": "dft", "energy_above_hull_meV_per_atom": 2, "magnetic_order": "none"}, "notes_on_the_results": {"notes": ["The parameters are for atoms at rest. Velocities are for the γ ray of 73 keV. The splitting has the sign of eQVzz, for the ground level's tabulated quadrupole moment Q of +751 mb (Stone, IAEA, INDC(NDS)-0833, 2021).", "By Löwdin's projections in the DFT code, Ir's d orbitals hold 8.22 electrons, and dxy + dx²−y² − (dxz + dyz)/2 − dz² is −0.03, with z along the axis of Vzz. These counts move charge from anions to cations, so they compare only between sites with like neighbours, and to about 0.03 electron. A positive imbalance makes Vzz more positive, but uneven p orbitals, which aren't counted, often outweigh it.", "The isomer shift is against Ir metal, from the density at the nucleus by a straight line that is fitted to the measured shifts of 7 sites. So few sites make the known error itself unsure, and five of them are complex ions, which we calculated in salts of our own choice."]}, "run_times": {"this_property": ["r²SCAN single point with electric field gradients (8 atoms, 2,240 k-points): 4.3 min on 4 vCPUs (Intel Xeon).", "r²SCAN single point with electric field gradients on a coarser k-mesh as a check (8 atoms, 1,024 k-points): 55 s on 4 vCPUs (Intel Xeon).", "r²SCAN single point (8 atoms, 540 k-points): 37 s on 4 vCPUs (AMD EPYC).", "Together these used 23 vCPU-minutes."]}}